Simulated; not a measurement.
{"formula": "Cs2N2S", "space_group": "C2/c", "property": "refractive index and optical absorption", "method": {"name": "r²SCAN+rVV10 by independent particles, moved to HSE06's gap, without excitons, local fields, phonons or spin–orbit coupling", "program": "dft", "known_error": "In our tests on 54 crystals with direct gaps over 1.2 eV, it missed the refractive index measured below the gap by 3% on average, while Abbe numbers were about a quarter too high, and absorption near the edge was often only half the measured."}, "notes": ["The onsets share the error of HSE06's gap. In our tests on 150 semiconductors to which it gave 1 to 4 eV, HSE06 missed the measured gap by 0.3 eV on average, and was up to about 1 eV too narrow in ionic ones.", "The remaining notes are on the crystal's structure and ground state.", "The gap in r²SCAN+rVV10 is typically 20 to 30% too narrow, by our tests."], "structure": {"cell": {"a": 10.032, "b": 5.949, "c": 10.022, "beta": 110.36}, "sites": [["Cs", "8f", 0.1232, 0.2321, 0.1275], ["N", "8f", 0.2319, 0.327, 0.5193], ["S", "4e", 0, 0.7312, 0.25]], "relaxed_in": "r²SCAN+rVV10", "starting_structure": "a calculated one from the Alexandria database"}, "values": {"refractive_index_at_long_wavelengths": 2.11, "electronic_permittivity": 4.46, "refractive_index_at_589_nm": 2.64, "refractive_index_at_589_nm_by_polarisation": {"at 8° from a": 2.6, "along b": 2.61, "nearly perpendicular to the ab plane": 2.7}, "birefringence_at_long_wavelengths": 0.027, "birefringence_at_589_nm": 0.098, "abbe_number": null, "onset_of_direct_absorption_at_1_per_μm_eV": 2.36, "onset_above_band_gap_eV": 0.24, "onset_of_direct_absorption_at_10_per_μm_eV": 2.45, "direct_absorption_at_589_nm_per_μm": 0, "efficiency_of_an_ideal_solar_cell_0.5_μm_thick_by_direct_absorption_percent": 12.4}, "ground_state": {"method": "r²SCAN+rVV10", "program": "dft", "energy_above_hull_meV_per_atom": 0, "magnetic_order": "none"}, "notes_on_the_results": {"notes": ["Every transition is moved up by 0.78 eV, which makes the least direct gap 2.29 eV, as in HSE06. The band gap in HSE06 is 2.12 eV, and without phonons nothing is absorbed between the two.", "The transition across r²SCAN+rVV10's least direct gap, at Γ, is forbidden or nearly so: its Kane energy 2|p|²/m is under 0.01 eV. The first transition at that point whose mean Kane energy is 1 eV or more lies 0.26 eV higher.", "The polarisations' onsets lie close together: their spread, from where one reaches 1 per μm to where all do, is 0.07 eV.", "Up to 9 eV, the mean ε₂, smoothed by 0.1 eV, has peaks of 13 at 2.7 eV, 3.0 at 5.8 eV and 4.5 at 7.5 eV.", "The mean index rises by 1.5075 from 656 to 486 nm, for an Abbe number of 1.1, which doesn't count, since the crystal absorbs at or near those wavelengths.", "Sunlight (AM1.5G) offers 12.1 mA/cm² above the band gap of 2.12 eV, of which a film 500 nm thick on a mirror, with no reflection at its front, absorbs 7.4 by direct transitions. With only the radiative loss of a perfect absorber with that gap, a film's efficiency would be 12.4%."]}, "run_times": {"this_property": ["HSE06 single point with band energies (10 atoms, 64 k-points, bands at 3 k-points): 33 s on 16 vCPUs (Intel Xeon).", "r²SCAN+rVV10 single point with independent-particle optics (10 atoms, 64 k-points, 85 bands, k·p interpolation between the k-points): 28 s on 4 vCPUs (AMD EPYC).", "r²SCAN+rVV10 single point with independent-particle optics (10 atoms, 64 k-points, 1 k-point for the optics, 19 empty bands): 19 s on 4 vCPUs (AMD EPYC).", "Together these used 12 vCPU-minutes."]}}